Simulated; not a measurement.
{"property": "XPS core-level shifts at a defect", "host": "β-Si₃N₄", "formula": "Si3N4", "space_group": "P6_3/m", "defect": "an interstitial Pt", "symbol": "Pt_i(-2)", "charge": -2, "series": ["Core-level shifts of Pt in β-Si₃N₄", "Core-level shifts of the host's atoms around an interstitial guest in β-Si₃N₄"], "method": "Every value is calculated by DFT, and not measured, in the plane-wave PAW program VASP 6.6.1. The cell has 168 sites, on a lattice from r²SCAN in our DFT code, with one mean-value k-point, a cutoff of 410 eV and the PAW files N, Pt and Si_GW. The start is the lowest state of this charge in an earlier search of many sites, shapes and spins, in r²SCAN and HSE06. Its relaxation is in the meta-GGA r²SCAN, as a closed shell. That state's bonds, charges and core levels are used to choose at most three atoms, within 5.5 Å of the defect. On that structure, r²SCAN, the screened hybrid HSE06 and the GGA PBEsol give each one's binding energy as the difference of two total energies (ΔSCF), without and with a whole core hole. Its electron leaves the cell, the valence electrons relax, and the atoms and the other core electrons are held. The hole has no spin, and there is no spin–orbit coupling. Such an energy holds a constant of the PAW file, so only its shift is given, from a reference in the same supercell. Our own code aligns each cell with the perfect one by its far atoms' core levels, and takes out the potential of a charged defect's images, as Kumagai and Oba's point charges (Phys. Rev. B 89, 195205) in the crystal's calculated static permittivity. Bader charges are from critic2, with the smooth valence density summed in the whole density's basins, so they can differ from all-electron ones. The warm-ups start from neutral atoms' density, which in a charged cell draws a harmless warning from VASP's mixer (BRMIX).", "definitions": "A positive shift is to a higher binding energy. It's that between two peaks of one sample, with one Fermi level, in the limit of few defects. A defect that moves the Fermi level also moves all the peaks together, which isn't counted. A charged defect's own potential is counted, with no screening by free carriers or by a nearby defect of the other sign. The initial-state part is from the Kohn–Sham core level in the ground state, and the screening part is the rest, which is negative where the electrons screen the hole better than at the reference. The final state is the one that an SCF with a closed shell reached, and there are no satellites, widths or intensities. Few atoms lie beside a dilute defect, so a shift doesn't show that its peak could be seen. A small v is a vacancy.", "lab_check": "This method missed its lab check, whose mark was a mean miss of 25%. On 36 shifts of a host's atom with one or two known bonds changed, r²SCAN's mean miss was 0.63 eV, or 56% of the measured shifts' mean size (59% in HSE06 and 52% in PBEsol). Of the 34 that were measured at 0.3 eV or more, it gave 33 the right sign and 1 almost no shift, but it gave the smaller shift of Si–H in silicon the wrong sign. All are lines of O, C, Si, Ge or As, so no metal's line was checked, and none was measured at a lone defect in a bulk crystal. They are of the same bond at a surface, at an interface or in a film, where its strain, screening and charge differ. Our shift was too large in 13 of the 14 where our defect was charged (mostly O–H), and too small in 15 of the 22 where it was neutral. On 6 shifts between two forms of a guest, mostly in heavily doped or implanted samples, r²SCAN's mean miss was 2.55 eV (89%), with every sign right. Most of that miss is from two shifts in SiO₂ between forms of opposite charge, which it made about 2.5 times too large.", "known_error": "In our tests in r²SCAN, a cell about twice as large moved 35 shifts at 16 charged defects by a mean 0.02 eV (1.5% of their mean size) and at most 0.08, and 12 shifts at 6 neutral ones by a mean 0.04 eV (6%) and at most 0.15, at a deep defect in silicon. A cutoff of 600 eV with harder PAW files for the light elements moved 20 shifts by a mean 0.01 eV (0.7%). Like atoms' core levels in the perfect cells differ by up to 0.04 eV, and mostly by under 0.01, so a shift of under 0.1 eV means little. Searching 47 defects again, with three times the random moves, found a state that was over 0.1 eV lower at 5 of their 154 stable charges (3%), all in oxides.", "notes": ["A list of an atom's neighbours stops at twelve or fourteen, and may skip mere contacts, so more atoms can lie within its range of lengths.", "In our tests on a few gas molecules, the frozen core of this PAW file for Si made Si 2p shifts about 10% larger than all-electron ΔSCF's in PySCF with bonds to F or Cl, and about 20% with bonds to O."], "lines": [{"line": "Pt 4f", "atom": "Pt1", "which": "the defect's own Pt", "neighbours_in_r²SCAN": "5 Si at 2.47 to 3.10 Å and 9 N at 2.65 to 2.97 Å", "Bader_charge_in_r²SCAN_e": -1.3, "against": "the line of Pt_Si(0) in the same crystal", "note": "With the hole in the reference the lowest empty level lies only 0.17 eV in PBEsol above the highest filled one, at this k-point. So some charge may have fallen towards that hole, or another final state may lie close by, and this shift is less sure.", "shift_eV": {"r²SCAN": -5.16, "HSE06": -5.81, "PBEsol": -4.75}, "agreement_between_methods": "The three methods agree on the sign. They span 1.06 eV, or 20% of their mean size.", "parts_in_r²SCAN_eV": {"initial_state": -5.55, "screening": 0.39}, "alignment_and_images_included_in_r²SCAN_eV": -0.72, "reference_sites_in_r²SCAN": [{"neighbours": "5 N at 1.88 to 2.45 Å", "Bader_charge_e": 1.0}]}, {"line": "Si 2p", "atom": "Si2", "which": "the Si whose bonds the defect changes most, or one of several such, which is on or near a site of its own, 2.5 Å from the nearest part of the defect", "neighbours_in_r²SCAN": "4 N at 1.77 to 1.85 Å and 1 Pt at 2.47 Å", "Bader_charge_in_r²SCAN_e": 2.97, "against": "the line of Si in the perfect crystal", "shift_eV": {"r²SCAN": -1.31, "HSE06": -1.29, "PBEsol": -1.24}, "agreement_between_methods": "The three methods agree on the sign. They span 0.07 eV, or 5% of their mean size.", "parts_in_r²SCAN_eV": {"initial_state": -0.93, "screening": -0.38}, "alignment_and_images_included_in_r²SCAN_eV": -0.64, "reference_sites_in_r²SCAN": [{"neighbours": "4 N at 1.73 to 1.74 Å", "Bader_charge_e": 3.08}]}, {"line": "N 1s", "atom": "N13", "which": "of the N at and around the defect, the one with the largest initial-state shift, which is on or near a site of its own, 3.0 Å from the nearest part of the defect", "neighbours_in_r²SCAN": "3 Si at 1.71 to 1.77 Å", "Bader_charge_in_r²SCAN_e": -2.3, "against": "the line of N on the same kind of site in the perfect crystal", "shift_eV": {"r²SCAN": -1.31, "HSE06": -1.31, "PBEsol": -1.25}, "shift_from_the_mean_line_of_all_its_sites_eV": {"r²SCAN": -1.21, "HSE06": -1.21, "PBEsol": -1.15}, "agreement_between_methods": "The three methods agree on the sign. They span 0.06 eV, or 5% of their mean size.", "parts_in_r²SCAN_eV": {"initial_state": -1.06, "screening": -0.25}, "alignment_and_images_included_in_r²SCAN_eV": -0.63, "reference_sites_in_r²SCAN": [{"is_this_atom's": true, "share": 0.75, "neighbours": "3 Si at 1.73 to 1.74 Å", "Bader_charge_e": -2.31, "shift_from_the_mean_eV": 0.1}, {"share": 0.25, "neighbours": "3 Si at 1.73 Å", "Bader_charge_e": -2.31, "shift_from_the_mean_eV": -0.3}]}], "structure_in_r²SCAN": {"shape": "One Pt lies between the sites, with 3 Si at 2.47 to 2.48 Å and 9 N at 2.65 to 2.97 Å.", "largest_force_eV_per_Å": 0.03, "triplet_above_the_closed_shell_at_this_structure_and_k_point_eV": 2.82, "nearest_and_most_shifted_atoms": {"columns": "atom, x, y and z (Å from the defect's middle), Bader charge (e), and initial-state shift (eV; N 1s, Pt 4f and Si 2p) from its own site in the perfect crystal, or for one of the defect's own atoms from its reference", "rows": ["Pt1 0.000 0.000 0.000 -1.30 -5.55", "Si2 -2.026 -1.414 -0.003 +2.97 -0.93", "Si3 2.239 -1.050 -0.002 +2.97 -0.93", "Si4 -0.211 2.466 -0.002 +2.98 -0.92", "N5 1.548 2.154 -0.003 -2.28 -0.89", "N6 -2.642 0.264 -0.003 -2.28 -0.90", "N7 1.093 -2.422 -0.003 -2.28 -0.90", "N8 -1.127 2.294 1.505 -2.30 -1.05", "N9 2.551 -0.171 1.505 -2.30 -1.06", "N10 -1.422 -2.125 1.505 -2.30 -1.06", "N11 -1.126 2.293 -1.510 -2.30 -1.05", "N12 2.550 -0.171 -1.510 -2.30 -1.06", "N13 -1.422 -2.125 -1.511 -2.30 -1.06", "Si14 2.255 1.541 1.461 +3.07 -0.84", "Si15 -2.462 1.182 1.461 +3.07 -0.84", "Si16 0.208 -2.724 1.460 +3.07 -0.84", "N17 -3.717 -2.157 -0.002 -2.29 -1.04", "N18 3.727 -2.143 -0.002 -2.29 -1.04"]}, "references": {"Pt_Si(0)": "One Pt lies 0.42 Å from a 4-fold site of Si, with 5 N at 1.88 to 2.45 Å."}, "primitive_cell_Å": ["0.0000 0.0000 -2.9061", "3.8027 -6.5865 0.0000", "-7.6055 0.0000 0.0000"], "supercell_matrix": [[0, 2, 1], [0, 1, -1], [-4, -1, 0]], "nearest_image_Å": 13.2}, "run_times": ["r²SCAN relaxation in VASP, with core levels and a triplet's single point, 2 runs (168 to 169 atoms): 593 to 637 s each on 16 vCPUs (AMD EPYC, Intel Xeon).", "r²SCAN relaxation of the perfect cell in VASP, with core levels and Bader charges (168 atoms): 447 s on 16 vCPUs (AMD EPYC).", "r²SCAN single point in VASP, and its Bader charges in critic2, 3 runs (168 to 169 atoms): 214 to 265 s each on 16 vCPUs (AMD EPYC).", "r²SCAN single points without a core hole and with each, in VASP, from a semilocal warm-up, 4 runs (168 to 169 atoms): 382 to 1,381 s each on 16 vCPUs (AMD EPYC).", "HSE06 single point without a core hole, in VASP, from a semilocal warm-up, 3 runs (168 to 169 atoms): 684 to 986 s each on 16 vCPUs (AMD EPYC, Intel Xeon).", "HSE06 single point with a core hole, in VASP, from a semilocal warm-up, 7 runs (168 to 169 atoms): 748 to 902 s each on 16 vCPUs (AMD EPYC, Intel Xeon).", "PBEsol single points without a core hole and with each, in VASP, from a semilocal warm-up, 4 runs (168 to 169 atoms): 148 to 827 s each on 16 vCPUs (AMD EPYC, Intel Xeon).", "PBEsol single point without a core hole, in VASP, from a semilocal warm-up (168 atoms): 168 s on 16 vCPUs (AMD EPYC)."]}